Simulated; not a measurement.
{"formula": "MgZnAl3", "space_group": "P2_1/m", "property": "plasma frequency and Fermi velocity", "method": {"name": "r²SCAN", "program": "The DFT code and BoltzTraP2 26.3.1", "known_error": "In our tests on 28 metals, its plasma frequencies missed the measured ones by 13% in the median and were mostly too high, most of all in the magnets Fe and FeSn, at 1.7 and 2.6 times the measured."}, "notes": ["BoltzTraP2 interpolated the bands from 2431 irreducible k-points. The sums over the Fermi surface are at 300 K, without spin–orbit coupling. The plasma frequency is Drude's, unscreened. All electrons are taken to have one mean free path λ, which isn't calculated. Correlations that make electrons heavier are left out."], "structure": {"cell": {"a": 5.156, "b": 5.466, "c": 6.382, "beta": 103.67}, "sites": [["Mg", "2e", 0.1545, 0.25, 0.187], ["Zn", "2e", 0.9011, 0.25, 0.7263], ["Al", "2e", 0.5955, 0.25, 0.984], ["Al", "4f", 0.2979, 0.0003, 0.6255]], "relaxed_in": "r²SCAN", "starting_structure": "a calculated one from the Alexandria database"}, "values": {"plasma_frequency_eV": 7.12, "rms_fermi_velocity_1e5_m_per_s": 9.8, "resistivity_times_mean_free_path_1e-16_ohm_m2": 10.2, "lowest_plasma_frequency_eV": 6.53, "highest_plasma_frequency_eV": 7.46, "resistivity_times_mean_free_path_along_best_axis_1e-16_ohm_m2": 9.34, "resistivity_times_mean_free_path_along_worst_axis_1e-16_ohm_m2": 11.7}, "ground_state": {"method": "r²SCAN", "program": "dft", "energy_above_hull_meV_per_atom": 106, "magnetic_order": "none"}, "notes_on_the_results": {"notes": ["The plasma frequency is 7.46 eV along b, 7.32 at 5° from the normal to the bc plane and 6.53 at 5° from c, with a root mean square of 7.12. On their own k-mesh, these sums have 0.35 states per eV and atom at the Fermi level.", "The resistivity times λ is 9.34 × 10⁻¹⁶ Ω m² along b, 9.75 at 12° from the normal to the bc plane and 11.7 at 12° from c, with a harmonic mean of 10.2."]}, "run_times": {"this_property": ["r²SCAN single point with band energies, 7 runs (10 atoms, 240 k-points): from 5 s (bands at 320 k-points) to 32 s (bands at 2,431 k-points) on 16 vCPUs, summing to 84 s.", "BoltzTraP2, band interpolation and Boltzmann transport, 4 runs (10 atoms, 6 bands): from 12 s (124 irreducible k-points) to 39 s (2,431 irreducible k-points) on 4 vCPUs (AMD EPYC), summing to 79 s.", "Together these used 28 vCPU-minutes."]}}